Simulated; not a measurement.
{"formula": "CsSCN", "space_group": "Pnma", "property": "sound speeds, the Debye temperature, and rough estimates of the thermal conductivity", "method": {"name": "Christoffel's equation for sound, starting from the crystal as relaxed in SCAN", "program": "VASP 6.6.1", "run_in": "SCAN", "by_quantity": ["Debye temperature, longitudinal speed of sound, transverse speed of sound: SCAN, from the elastic constants"], "in_general": "The elastic constants, from strained cells in the ground state's own method, give the speeds and the Debye temperature. Cahill's model gives the conductivity of a glass, and Slack's formula a rough one for the crystal, with no scattering calculated and the anharmonicity guessed from Poisson's ratio. In our test on 51 measured crystals, with r²SCAN's elastic constants, Slack's was typically off by a factor of 2.6, either way. The ground state's own program gives the stresses. Our own scripts fit the elastic constants to them, and apply the published formulas."}, "caution": "Some of these results are doubtful; see the notes after them.", "values": {"longitudinal_sound_speed_of_a_polycrystal_in_km/s": 2.65, "shear_sound_speed_of_a_polycrystal_in_km/s": 1.3, "Debye_mean_of_the_sound_speeds_in_km/s": 1.42, "highest_sound_speed_in_any_direction_in_km/s": 3.19, "lowest_sound_speed_in_any_direction_in_km/s": 0.88, "acoustic_impedance_of_a_polycrystal_in_MRayl": 8.0, "Debye_temperature_from_the_elastic_constants_in_K": 142, "least_lattice_thermal_conductivity_at_300_K_by_Cahill's_model_in_W/(m_K)": 0.32, "lattice_thermal_conductivity_at_300_K_by_Slack's_formula_in_W/(m_K)": 0.2}, "structure": {"cell": {"a": 8.01, "b": 6.265, "c": 8.369}, "sites": [["Cs", "4c", 0.176, 0.25, 0.1084], ["C", "4c", 0.1727, 0.25, 0.5603], ["N", "4c", 0.2863, 0.25, 0.471], ["S", "4c", 0.0192, 0.25, 0.6879]], "relaxed_in": "SCAN", "starting_structure": "a calculated one from the Materials Project"}, "notes_on_the_results": {"notes": ["Sound, from the elastic constants by VASP's SCAN: in a polycrystal 2.65 km/s lengthwise and 1.30 in shear, from a bulk modulus of 14.3 GPa, a shear modulus of 5.1 GPa and a density of 3.02 g/cm³. Its acoustic impedance is 8.0 MRayl.", "The three waves' speeds in km/s are 2.60, 1.75 and 1.04 along a; 2.81, 1.04 and 0.88 along b; 3.14, 1.75 and 0.88 along c. Over all directions they range from 0.88 to 3.19.", "Debye temperature: 142 K, from a mean speed of 1.42 km/s, which is over the single crystal's directions and weights the slowest waves most.", "Cahill's model gives 0.32 W/(m K) at 300 K for the conductivity that its lattice would have as a glass, which is roughly the least that it could have.", "Slack's formula gives 0.15 W/(m K) at 300 K, for 16 atoms in the primitive cell and a Grüneisen parameter of 2.05, which is only guessed from Poisson's ratio, 0.34. No scattering of phonons was calculated. That is under the value for a glass, so one of the two estimates has failed here."]}, "run_times": {"this_calculation": ["The learned potential PET-OMat, finite-difference Hessian to precondition DFT's relaxation, 7 runs (16 atoms): 8 to 11 s each on 4 vCPUs (AMD EPYC), summing to 73 s.", "VASP, SCAN relaxation in a fixed cell for the elastic constants, 7 runs (16 atoms, 48 k-points): from 5.0 min (3 steps) to 31 min (10 steps) on 16 vCPUs, summing to 2.6 h.", "Together these used 41 vCPU-hours."]}}